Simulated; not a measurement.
{"formula": "SnTaV2O8", "space_group": "Cmmm", "property": "Bader charges", "method": {"name": "r²SCAN+U (U = 1 eV on V), with Bader's analysis of the density", "program": "our DFT code", "known_error": "In our tests on over 100 crystals, our DFT code's and VASP's mean charges of an element differed by 0.01 e in the median, and by about 0.3 e at most, in perchlorates, where our DFT code's match a calculation with all the electrons."}, "notes": ["Sites are numbered by element in the order of the structure's list, and are given only where an element's atoms differ by 0.05 e or more.", "A Bader charge is not an oxidation state: in a salt it's usually smaller, and in an alloy it also counts how the atoms share the space.", "Our own script averages the atoms' charges, and gives any maximum of the density on a bond between two like atoms of a non-metal or metalloid to those atoms.", "Electrons between the atoms, as in an electride, count as an atom's unless the density has a maximum there.", "The values leave out spin–orbit coupling.", "The remaining notes are on the crystal's structure and ground state.", "r²SCAN+U can choose the wrong magnetic order, or give one to a crystal that really has none."], "caution": "The crystal's structure or ground state is in some doubt; see the notes after the results.", "values": {"mean_charges_e": {"Sn": 2.6, "Ta": 3.07, "V": 2.14, "O": -1.24}, "charges_of_unlike_sites_e": {"O1": -1.21, "O2": -1.23, "O3": -1.27}, "mean_basin_volumes_Å3": {"Sn": 9.9, "Ta": 8.9, "V": 7.5, "O": 12.3}}, "structure": {"cell": {"a": 6.481, "b": 6.553, "c": 6.221}, "sites": [["Sn", "2a", 0, 0, 0], ["Ta", "2d", 0, 0, 0.5], ["V", "4l", 0, 0.5, 0.2495], ["O", "4g", 0.3128, 0, 0], ["O", "4h", 0.3048, 0, 0.5], ["O", "8n", 0, 0.2011, 0.2598]], "relaxed_in": "r²SCAN+U (U = 1 eV on V)", "starting_structure": "a calculated one from the Alexandria database"}, "ground_state": {"method": "r²SCAN+U", "program": "our DFT code", "energy_above_hull_meV_per_atom": 49, "magnetic_order": "ferromagnetic"}, "notes_on_the_results": {"notes": ["The remaining notes are on the crystal's structure and ground state.", "The crystal comes out as a metal with its U, which suits insulators: a U favours moments, and an order of charges or orbitals that would open a gap can be missed."]}, "run_times": {"this_property": ["Our DFT code, r²SCAN+U single point with Bader charges (12 atoms, 768 k-points, spin-polarised): 29 s on 16 vCPUs (AMD EPYC)."]}}